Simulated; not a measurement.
{"formula": "GdHS", "space_group": "P-6m2", "property": "effective masses", "method": {"name": "r²SCAN without spin–orbit coupling or phonons, as the bare bands' conductivity masses, averaged over each edge's carriers at 300 K", "program": "The DFT code and BoltzTraP2 26.3.1", "known_error": "We have no test on magnets, whose masses depend strongly on the functional."}, "notes": ["A carrier's mass is the harmonic mean over directions.", "The distance to the next band is the least at one k-point, among the states within 0.1 eV of the edge.", "Spin–orbit coupling on its heavy atoms can change the masses markedly.", "The moments are held in their order, which a real crystal may have lost at 300 K. Another order, even of nearly the same energy, can halve or double a heavy mass.", "The remaining notes are on the crystal's structure and ground state.", "The gap in r²SCAN is typically 20 to 30% too narrow, by our tests.", "r²SCAN can choose the wrong magnetic order, or give one to a crystal that really has none."], "structure": {"cell": {"a": 3.792, "c": 3.784}, "sites": [["Gd", "1a", 0, 0, 0], ["H", "1c", "1/3", "2/3", 0], ["S", "1f", "2/3", "1/3", 0.5]], "relaxed_in": "r²SCAN", "starting_structure": "a calculated one from the Open Quantum Materials Database"}, "values": {"electron_mass_mₑ": 0.45, "electron_masses_by_direction_mₑ": {"in the ab plane": 0.38, "along c": 0.68}, "electron_density_of_states_mass_mₑ": 0.45, "effective_density_of_conduction_states_at_300_K_per_cm3": 7.5e+18, "distance_to_the_next_conduction_band_of_its_spin_eV": 0.56, "hole_mass_mₑ": 0.34, "hole_masses_by_direction_mₑ": {"in the ab plane": 0.25, "along c": 1.4}, "hole_density_of_states_mass_mₑ": 0.43, "effective_density_of_valence_states_at_300_K_per_cm3": 7e+18, "distance_to_the_next_valence_band_of_its_spin_eV": 1.14}, "ground_state": {"method": "r²SCAN", "program": "dft", "energy_above_hull_meV_per_atom": 0, "magnetic_order": "antiferromagnetic"}, "notes_on_the_results": {"notes": ["The magnetic cell is twice as large as the crystal's primitive cell. That folds the bands, so the next band can be the same one, brought from another wavevector."]}, "run_times": {"this_property": ["r²SCAN single point with band energies, 6 runs (6 atoms, 500 k-points, spin-polarised): from 8 s to 16 s (both of those: bands at 320 k-points) on 16 vCPUs, summing to 72 s.", "BoltzTraP2, band interpolation and Boltzmann transport (6 atoms, 4 bands, 567 irreducible k-points): 29 s on 4 vCPUs (Intel Xeon).", "Together these used 21 vCPU-minutes."]}}